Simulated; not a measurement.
{"formula": "CsCuCdCl6", "space_group": "P312", "property": "band gap", "method": {"name": "HSE06, without phonons or spin–orbit coupling", "program": "dft", "known_error": "In our tests on 44 magnetic insulators of 3d metals, HSE06 missed the measured gap, mostly an edge of absorption, by 0.7 eV on average, and was usually too wide."}, "notes": ["Whether the gap is direct is judged in the zone of the magnetic cell, which is twice as large as the crystal's primitive cell and folds its bands.", "The remaining notes are on the crystal's structure and ground state.", "r²SCAN+rVV10 can choose the wrong magnetic order, or give one to a crystal that really has none."], "caution": "The crystal's structure or ground state is in some doubt; see the notes after the results.", "structure": {"cell": {"a": 6.446, "c": 7.704}, "sites": [["Cs", "1a", 0, 0, 0], ["Cu", "1d", "1/3", "2/3", 0.5], ["Cd", "1f", "2/3", "1/3", 0.5], ["Cl", "6l", 0.031, 0.3808, 0.3198]], "relaxed_in": "r²SCAN+rVV10", "starting_structure": "a calculated one from the Alexandria database"}, "values": {"band_gap_eV": 1.78, "gap_type": "indirect", "least_direct_gap_eV": 1.85, "sizes_of_the_largest_moments_within_atomic_spheres_μB": {"Cu": 0.86, "Cl": 0.15}}, "ground_state": {"method": "r²SCAN+rVV10", "program": "dft", "energy_above_hull_meV_per_atom": 81, "band_gap_eV": 0.92, "magnetic_order": "antiferromagnetic", "kind_of_order_is_decided_in_this_method": false}, "notes_on_the_results": {"notes": ["The remaining notes are on the crystal's structure and ground state.", "The magnetic order is undecided, since the lowest states are too close to rank with confidence.", "The gap depends on the order: in r²SCAN+rVV10 and on the same k-points, another state, with a net moment of 2.0 μB per formula unit, has a gap that is 0.05 eV narrower."]}, "run_times": {"this_property": ["HSE06 single point with band energies (18 atoms, 12 k-points, bands at 6 k-points, spin-polarised): 6.8 min on 16 vCPUs (Intel Xeon)."]}}